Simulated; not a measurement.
{"formula": "V2O3", "space_group": "C2/c", "property": "shifts of the vibrations at Γ with pressure", "method": {"name": "harmonic modes at Γ, from force constants by displacements in r²SCAN+U, in cells with 2% less and more volume, with the shape and atoms relaxed, in the same magnetic order", "program": "The DFT code, with our own scripts for the modes and their slopes", "known_error": "We haven't tested a magnet's slopes against measurement, but in 14 insulators without moments, half of 62 measured slopes, all under 10 cm⁻¹ per GPa, were met within 0.4."}, "notes": ["A Grüneisen parameter is −d ln ν/d ln V, and a slope is that times the frequency over the bulk modulus, both at zero pressure and 0 K.", "Polar modes are taken at their transverse frequencies.", "In our tests, two codes' Grüneisen parameters differed by up to 0.15 for lines above 170 cm⁻¹, and mostly by up to 0.4 for those from 90 to 150, and none under 90 was compared.", "The cell's angles change too, so the axes' changes needn't add up to the volume's.", "The remaining notes are on the crystal's structure and ground state.", "In our tests on oxides, the gap in r²SCAN with a U missed measured ones by 0.5 eV on average, and was about as often too wide as too narrow.", "r²SCAN+U can choose the wrong magnetic order, or give one to a crystal that really has none.", "With a U, an order of the d orbitals can distort a crystal far more than it really does."], "caution": "The crystal's structure or ground state is in some doubt; see the notes after the results.", "structure": {"cell": {"a": 8.631, "b": 5.074, "c": 5.545, "beta": 123.34}, "sites": [["V", "8f", 0.0955, 0.2469, 0.0482], ["O", "4e", 0, 0.0697, 0.25], ["O", "8f", 0.1527, 0.4001, 0.7579]], "relaxed_in": "r²SCAN+U (U = 1 eV on V)", "starting_structure": "a measured one from the Crystallography Open Database"}, "values": {"highest_mode_slope_cm-1_per_GPa": 4.0, "highest_mode_gruneisen_parameter": 1.33, "least_gruneisen_parameter_of_modes_from_50_cm-1": -0.54, "modes": [{"frequency_cm-1": 221, "symmetry": "Bg", "allowed_in": "Raman", "gruneisen_parameter": 1.62, "slope_cm-1_per_GPa": 1.7, "kinetic_energy_and_motion": "V 97%"}, {"frequency_cm-1": 233, "symmetry": "Bg", "allowed_in": "Raman", "gruneisen_parameter": -0.54, "slope_cm-1_per_GPa": -0.6, "kinetic_energy_and_motion": "V 86%"}, {"frequency_cm-1": 257, "symmetry": "Ag", "allowed_in": "Raman", "gruneisen_parameter": 0.74, "slope_cm-1_per_GPa": 0.9, "kinetic_energy_and_motion": "V 96%"}, {"frequency_cm-1": 269, "symmetry": "Bu", "allowed_in": "infrared", "gruneisen_parameter": 1.11, "slope_cm-1_per_GPa": 1.4, "kinetic_energy_and_motion": "V 92%"}, {"frequency_cm-1": 285, "symmetry": "Bg", "allowed_in": "Raman", "gruneisen_parameter": 0.59, "slope_cm-1_per_GPa": 0.8, "kinetic_energy_and_motion": "O 88%"}, {"frequency_cm-1": 291, "symmetry": "Au", "allowed_in": "infrared", "gruneisen_parameter": 1.29, "slope_cm-1_per_GPa": 1.7, "kinetic_energy_and_motion": "V 97%"}, {"frequency_cm-1": 292, "symmetry": "Ag", "allowed_in": "Raman", "gruneisen_parameter": 1.07, "slope_cm-1_per_GPa": 1.5, "kinetic_energy_and_motion": "V 97%"}, {"frequency_cm-1": 334, "symmetry": "Bu", "allowed_in": "infrared", "gruneisen_parameter": 0.87, "slope_cm-1_per_GPa": 1.4, "kinetic_energy_and_motion": "O 81%, V 19%"}, {"frequency_cm-1": 338, "symmetry": "Ag", "allowed_in": "Raman", "gruneisen_parameter": 0.69, "slope_cm-1_per_GPa": 1.1, "kinetic_energy_and_motion": "O 95%"}, {"frequency_cm-1": 342, "symmetry": "Bg", "allowed_in": "Raman", "gruneisen_parameter": 0.86, "slope_cm-1_per_GPa": 1.4, "kinetic_energy_and_motion": "V 62%, O 38%"}, {"frequency_cm-1": 345, "symmetry": "Ag", "allowed_in": "Raman", "gruneisen_parameter": 1.2, "slope_cm-1_per_GPa": 1.9, "kinetic_energy_and_motion": "V 86%"}, {"frequency_cm-1": 346, "symmetry": "Bu", "allowed_in": "infrared", "gruneisen_parameter": 1.14, "slope_cm-1_per_GPa": 1.8, "kinetic_energy_and_motion": "O 79%, V 21%"}, {"frequency_cm-1": 372, "symmetry": "Au", "allowed_in": "infrared", "gruneisen_parameter": 0.62, "slope_cm-1_per_GPa": 1.1, "kinetic_energy_and_motion": "O 64%, V 36%"}, {"frequency_cm-1": 416, "symmetry": "Bg", "allowed_in": "Raman", "gruneisen_parameter": 1.23, "slope_cm-1_per_GPa": 2.4, "kinetic_energy_and_motion": "O 63%, V 37%"}, {"frequency_cm-1": 425, "symmetry": "Au", "allowed_in": "infrared", "gruneisen_parameter": 1.2, "slope_cm-1_per_GPa": 2.4, "kinetic_energy_and_motion": "V 64%, O 36%"}, {"frequency_cm-1": 457, "symmetry": "Bg", "allowed_in": "Raman", "gruneisen_parameter": 1.32, "slope_cm-1_per_GPa": 2.8, "kinetic_energy_and_motion": "O 99%"}, {"frequency_cm-1": 457, "symmetry": "Bu", "allowed_in": "infrared", "gruneisen_parameter": 1.76, "slope_cm-1_per_GPa": 3.7, "kinetic_energy_and_motion": "O 86%; stretches V–O"}, {"frequency_cm-1": 459, "symmetry": "Ag", "allowed_in": "Raman", "gruneisen_parameter": 1.52, "slope_cm-1_per_GPa": 3.2, "kinetic_energy_and_motion": "O 93%; stretches V–O"}, {"frequency_cm-1": 471, "symmetry": "Bu", "allowed_in": "infrared", "gruneisen_parameter": 2.18, "slope_cm-1_per_GPa": 4.8, "kinetic_energy_and_motion": "O 91%; stretches V–O"}, {"frequency_cm-1": 490, "symmetry": "Au", "allowed_in": "infrared", "gruneisen_parameter": 1.82, "slope_cm-1_per_GPa": 4.1, "kinetic_energy_and_motion": "O 71%, V 29%; stretches V–O"}, {"frequency_cm-1": 512, "symmetry": "Ag", "allowed_in": "Raman", "gruneisen_parameter": 1.56, "slope_cm-1_per_GPa": 3.7, "kinetic_energy_and_motion": "O 96%; stretches V–O"}, {"frequency_cm-1": 554, "symmetry": "Au", "allowed_in": "infrared", "gruneisen_parameter": 1.74, "slope_cm-1_per_GPa": 4.5, "kinetic_energy_and_motion": "O 94%; stretches V–O"}, {"frequency_cm-1": 562, "symmetry": "Bu", "allowed_in": "infrared", "gruneisen_parameter": 1.61, "slope_cm-1_per_GPa": 4.2, "kinetic_energy_and_motion": "O 92%; stretches V–O"}, {"frequency_cm-1": 573, "symmetry": "Bg", "allowed_in": "Raman", "gruneisen_parameter": 1.94, "slope_cm-1_per_GPa": 5.2, "kinetic_energy_and_motion": "O 95%; stretches V–O"}, {"frequency_cm-1": 596, "symmetry": "Ag", "allowed_in": "Raman", "gruneisen_parameter": 1.77, "slope_cm-1_per_GPa": 4.9, "kinetic_energy_and_motion": "O 96%; stretches V–O"}, {"frequency_cm-1": 614, "symmetry": "Au", "allowed_in": "infrared", "gruneisen_parameter": 1.06, "slope_cm-1_per_GPa": 3.0, "kinetic_energy_and_motion": "O 99%; stretches V–O"}, {"frequency_cm-1": 651, "symmetry": "Bg", "allowed_in": "Raman", "gruneisen_parameter": 1.33, "slope_cm-1_per_GPa": 4.0, "kinetic_energy_and_motion": "O 100%; stretches V–O"}], "bulk_modulus_GPa": 215, "percent_change_of_axes_for_1_percent_of_volume": {"a": 0.27, "b": 0.42, "c": 0.27}}, "measured": ["Measured on V2O3 (R-3c): bulk modulus 173.5 GPa.", "Measured on V2O3 (karelianite, R-3c): bulk modulus 171 GPa (isothermal, pressure derivative assumed 4, high-pressure XRD).", "Measured on V2O3 (karelianite, R-3c): bulk modulus 175 GPa (isothermal, high-pressure XRD)."], "ground_state": {"method": "r²SCAN+U", "program": "dft", "energy_above_hull_meV_per_atom": 0, "magnetic_order": "antiferromagnetic", "kind_of_order_is_decided_in_this_method": false}, "notes_on_the_results": {"notes": ["A separate calculation of its harmonic spectrum, by frozen waves, found no imaginary mode at its own wavevectors.", "The remaining notes are on the crystal's structure and ground state.", "The crystal's relaxation began in space group R-3c with 10 atoms in the primitive cell, and didn't keep that symmetry.", "The magnetic order is undecided, since the states that were compared may fill their orbitals differently.", "Against the structure on which the magnetic orders were first compared, the lowest one's relaxation strains the crystal by up to 2.5% and shifts atoms by up to 0.07 Å."]}, "run_times": {"this_property": ["r²SCAN+U relaxation in a fixed cell, 7 runs (20 atoms, 200 k-points, spin-polarised): from 18 s (2 steps) to 43 s (7 steps) on 16 vCPUs (AMD EPYC), summing to 3.8 min.", "r²SCAN+U finite-difference Γ-point phonons with their ground state, 3 runs (20 atoms, 120 k-points, spin-polarised): 23 to 28 min each on 16 vCPUs (AMD EPYC), summing to 77 min.", "Together these used 22 vCPU-hours."]}}